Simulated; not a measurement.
{"formula": "KCaBiCl6", "space_group": "P-31c", "property": "refractive index and optical absorption", "method": {"name": "r²SCAN with spin–orbit coupling, by independent particles, with the shift that would give HSE06's gap without the coupling, and without excitons, local fields or phonons", "program": "dft", "known_error": "In our tests it missed 15 measured gaps of compounds of Tl, Pb or Bi by 0.4 eV on average, mostly too low, and eight refractive indices were 4% too high."}, "notes": ["Each transition is smeared by 0.1 eV, which limits how well an onset is placed.", "The remaining notes are on the crystal's structure and ground state.", "Without spin–orbit coupling, the gap in r²SCAN+rVV10 of a compound of Pb, Bi or Po can be far wider than the real one, as it is in PbTe and Bi₂Te₃.", "With spin–orbit coupling a gap in r²SCAN+rVV10 is usually too narrow, so it needn't be nearer the real one than the gap without."], "values": {"refractive_index_at_long_wavelengths": 1.82, "electronic_permittivity": 3.3, "refractive_index_at_589_nm": 1.88, "refractive_index_at_589_nm_by_polarisation": {"across c": 1.89, "along c": 1.85}, "birefringence_at_long_wavelengths": 0.033, "birefringence_at_589_nm": 0.038, "abbe_number": 17, "onset_of_direct_absorption_at_1_per_μm_eV": 4.05, "onset_above_band_gap_eV": 0.01, "onset_of_direct_absorption_at_10_per_μm_eV": 4.05, "direct_absorption_at_589_nm_per_μm": 0, "efficiency_of_an_ideal_solar_cell_0.5_μm_thick_by_direct_absorption_percent": 0.0}, "structure": {"cell": {"a": 7.09, "c": 12.901}, "sites": [["K", "2b", 0, 0, 0], ["Ca", "2c", "1/3", "2/3", 0.25], ["Bi", "2d", "2/3", "1/3", 0.25], ["Cl", "12i", 0.0012, 0.3663, 0.6316]], "relaxed_in": "r²SCAN+rVV10", "starting_structure": "a calculated one from the Alexandria database"}, "ground_state": {"method": "r²SCAN+rVV10", "program": "dft", "energy_above_hull_meV_per_atom": 21, "magnetic_order": "none"}, "notes_on_the_results": {"notes": ["Every transition is moved up by 0.53 eV, which without the coupling would make the least direct gap 5.30 eV, as in HSE06. The coupling narrows r²SCAN's least direct gap by 1.26 eV, to 3.51 eV, which the shift makes 4.05 eV. It narrows r²SCAN's band gap by 1.18 eV, and the same change turns the 5.21 eV in HSE06 into 4.04 eV.", "Up to 11 eV, the mean ε₂, smoothed by 0.1 eV, has 6 peaks, of which the lowest in energy and the most prominent are 4.2 at 4.1 eV, 4.7 at 6.0 eV, 4.8 at 7.4 eV and 2.4 at 8.4 eV.", "Without the coupling, by the same functional and shift, absorption would reach 1 per μm at 5.30 eV, which is 0.09 eV above its band gap of 5.21 eV; the index at 589 nm would be 1.83; the Abbe number would be 24.3; a film's efficiency would be 0.0%."]}, "run_times": {"this_property": ["r²SCAN single point, 2 runs (18 atoms): 13 s (32 k-points) and 16 s (75 k-points) on 4 vCPUs (Intel Xeon).", "r²SCAN single point with band energies (18 atoms, 32 k-points, bands at 25 k-points): 11 s on 16 vCPUs (Intel Xeon).", "r²SCAN single point with band energies (18 atoms, 32 k-points, bands at 15 k-points): 33 s on 4 vCPUs (Intel Xeon).", "HSE06 single point with band energies (18 atoms, 12 k-points, bands at 3 k-points): 47 s on 16 vCPUs (AMD EPYC).", "r²SCAN+SOC single point with band energies (18 atoms, 32 k-points, with a search for the band edges over many further k-points): 21 s on 16 vCPUs (Intel Xeon).", "r²SCAN+SOC single point with independent-particle optics (18 atoms, 48 k-points, 1,296-point k-mesh for the optics, 368 bands): 18 min on 16 vCPUs (Intel Xeon).", "r²SCAN single point with independent-particle optics (18 atoms, 48 k-points, 1,296-point k-mesh for the optics, 184 bands): 2.3 min on 16 vCPUs (Intel Xeon).", "r²SCAN single point with independent-particle optics (18 atoms, 48 k-points, 184 bands, k·p interpolation between the k-points): 99 s on 4 vCPUs (Intel Xeon).", "Together these used 5.9 vCPU-hours."]}}